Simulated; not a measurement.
{"formula": "Mg4ZnO5", "space_group": "C2/m", "property": "point defect", "of": {"defect": "Al on Mg's site", "site": ["Mg", "4i", 0.2017, 0, 0.7996]}, "method": {"name": "r²SCAN supercell at one k-point, searched from several starting structures in PBEsol, corrected for its size, and set against HSE06's band edges", "program": "VASP 6.6.1, with our DFT code for the band edges and the permittivity, and pydefect 0.10.1 for the correction", "known_error": "Twenty donors' levels were 0.15 eV from measured ones on average, but the seven deeper than 0.1 eV were 0.4 off and the worst 1.4; formation energies were 0.5 eV off for Schottky and Frenkel pairs, nearly all in halides, and a like calculation of neutral oxygen vacancies was 0.8 eV off."}, "notes": ["Charges from +1 to −1 were calculated, in a supercell of 100 atoms whose images lie 9.9 Å apart. There, at one mean-value k-point, away from Γ, VASP relaxed twelve defect structures with PBEsol, and then, with r²SCAN, the best at each charge that the defect held. A relaxation stops, often at its first step in the second functional, once it is predicted to gain under 4 meV more in the first or 8 meV in the second, and that gain is counted. One that runs out of steps may have up to 50 meV left. The size correction (after Kumagai and Oba) uses a static permittivity of 11.5 to 12.3 by axis. Of two sites it is on the one that is lowest at a charge of +1, by 0.04 eV in PBEsol. Its other charges were started only there, and on another site its levels may differ.", "The remaining notes are on the crystal's structure and ground state.", "The gap in r²SCAN is typically 20 to 30% too narrow, by our tests."], "caution": "Some of these results are doubtful; see the notes after them.", "values": {"host_band_gap_eV": 5.4, "stable_charges": [1, 0], "transition_levels": [{"charges": "+1/0", "above_valence_band_eV": 5.36, "below_conduction_band_eV": 0.04, "kind": "shallow donor"}], "formation_energy_with_fermi_level_at_valence_band_top_eV": {"+1": -2.52, "0": 2.85}, "formation_energy_with_fermi_level_in_mid_gap_eV": 0.18, "growth_for_these_energies": {"favours_the_defect": "most", "chemical_potentials_from_elements_at_0_K_eV": {"Al": -3.59, "Mg": -2.67}, "in_equilibrium_with": ["the phases into which the crystal would decompose, in its place", "elemental Zn", "solid MgO from the Materials Project", "solid ZnO from the Materials Project", "solid ZnAl₂O₄ from the Materials Project"]}}, "structure": {"cell": {"a": 9.89, "b": 2.984, "c": 7.304, "beta": 119.53}, "sites": [["Mg", "4i", 0.2017, 0, 0.7996], ["Mg", "4i", 0.4016, 0, 0.602], ["Zn", "2a", 0, 0, 0], ["O", "2c", 0, 0, 0.5], ["O", "4i", 0.2013, 0, 0.303], ["O", "4i", 0.3974, 0, 0.1022]], "relaxed_in": "r²SCAN", "starting_structure": "a calculated one from the Alexandria database"}, "ground_state": {"method": "r²SCAN", "program": "our DFT code", "energy_above_hull_meV_per_atom": 18, "magnetic_order": "none"}, "notes_on_the_results": {"notes": ["Aligned by the mean electrostatic potential, HSE06's valence-band top lies 0.93 eV below r²SCAN's, and its conduction-band bottom 0.14 eV above r²SCAN's, whose gap is 4.33 eV with the supercell's settings. Unless it is said below, a deep level stays put while those edges move, so its depth changes by that edge's shift.", "The level (+1/0) is shallow: no deeper state of its electron was found by a search that began in PBEsol, and a hydrogen-like model with a calculated band mass of 0.35 free-electron masses binds it by roughly 0.035 eV.", "At a charge of +1, it has 6 O at 1.94 to 1.99 Å, where Mg had 6 O at 2.10 Å.", "These energies put the crystal 18 meV per atom above its competing phases of other formulas, which is within the functional's error, so it is taken as level with them, which narrows the chemical potentials' range or fixes them.", "At a charge of −1 the extra electrons spread widely from each of the search's usual starting structures that settled in PBEsol, whose conduction band lies too low. So four distorted starting structures were relaxed again at a k-point where that band lies 1.10 eV higher. The lowest structure that kept those electrons localised was relaxed in r²SCAN at the usual k-point, but gave no such state there. A DX centre isn't ruled out.", "O₂ is taken as no richer than at 1000 K and 1 bar, and all else is at 0 K. With the Fermi level less than 2.52 eV above the valence-band top its energy is below zero, so it would form until it had pushed the Fermi level back.", "Only the nearest neighbours are listed, so longer bonds may be left out. HSE06 often makes so wide a gap too narrow, by a few tenths of an eV or, in the widest, by over 2 eV, so levels may lie further from one edge or both than is given, and one just inside the true gap may be missed. The edges' error also passes into the formation energies of charged states, and of those with a shallow or localised carrier."]}, "run_times": {"this_property": ["Our DFT code, r²SCAN single point (10 atoms, 108 k-points): 5 s on 4 vCPUs (Intel Xeon 6975P-C).", "Our DFT code, HSE06 single point with band energies (10 atoms, 81 k-points, bands at 4 k-points): 25 s on 16 vCPUs (AMD EPYC).", "Our DFT code, r²SCAN single point with band energies (10 atoms, 225 k-points, bands at 4 k-points): 6 s on 4 vCPUs (AMD EPYC 9R45).", "Our DFT code, r²SCAN DFPT Γ-point phonons, permittivity and Born charges with their ground state (10 atoms, 108 k-points, further k-points of its own for the field's response): 68 s on 4 vCPUs (Intel Xeon Platinum 8488C).", "pydefect, finite-size charge corrections, 15 runs: 2 to 4 s each on 4 vCPUs (AMD EPYC), summing to 42 s.", "Its runs, timed or not, include those on the perfect crystal, and any on an element, but not those behind its hull of competing phases."]}}